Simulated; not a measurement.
{"series": "Mo(OH)* + H* → Mo* + H2O*, on the clean faces of conductors", "what_changes": "the face", "about": "These values are gathered from the members' own records, and the series may have further members that aren't given here. A pair of members is compared in the methods that have both. The methods disagree on it if two put it in opposite orders, each by more than any stated margin, and it's otherwise too close to tell if one is within that margin. Signs are counted likewise. A percentage is null where the mean size is within the margin. Agreement between methods doesn't show that they're right.", "quantities": [{"quantity": "the reaction's energy, in eV", "methods_and_checks": ["Plane-wave PAW DFT. rev-vdW-DF2 made the structures and vibrations, from starts that learned potentials proposed, and r²SCAN+rVV10, optB88-vdW and RPBE are single points on those structures. optB88-vdW is close kin to rev-vdW-DF2, so their agreement shows little, and RPBE has no dispersion, so it binds large fragments too weakly. A star marks what is adsorbed. Each fragment is alone in its cell on a clean face, where a film that grows is crowded and rough. Energies are electronic, with no zero-point energy unless they say so. Against 9 binding energies of H, O and small molecules on Ru, Rh and Ir, derived from measurements, the mean absolute error was 0.33 eV (29% of the mean size) in rev-vdW-DF2, 0.49 (43%) in r²SCAN+rVV10, 0.33 (29%) in optB88-vdW and 0.29 (25%) in RPBE. In rev-vdW-DF2, all of them were too strong. RPBE's error is mostly that of NH₃ and two alkanes, which it binds too weakly or not at all. In rev-vdW-DF2, 7 differences between them of over 0.2 eV (0.61 on average) were 25% off, and 100% had the right sign. So rev-vdW-DF2 missed our pass mark (0.2 eV and 25%, with differences under 50% off and 85% right in sign). Trends between faces are barely tested. No measured case had a halogen, a precursor or a large ligand, or was on Mo or a compound. In all 26 whole reactions that were checked against tabulated enthalpies (of metal halides, carbonyls and RuO₄), all four methods put the way from the gaseous precursor to the film too far uphill, by a mean 1.6 to 1.9 eV a molecule (47% to 57% of the mean size). Their spread doesn't show this error, and how it's shared among the steps is unknown."], "members": [{"member": "Mo(110)", "rev-vdW-DF2": 1.07, "r²SCAN+rVV10": 1.14, "optB88-vdW": 1.08, "RPBE": 0.92}, {"member": "Mo(111)", "rev-vdW-DF2": 1.39, "r²SCAN+rVV10": 1.56, "optB88-vdW": 1.43, "RPBE": 1.31}, {"member": "Mo(321)", "rev-vdW-DF2": 1.51, "r²SCAN+rVV10": 1.71, "optB88-vdW": 1.54, "RPBE": 1.35}, {"member": "Mo₃Si(110)", "rev-vdW-DF2": 0.83, "r²SCAN+rVV10": 0.84, "optB88-vdW": 0.82, "RPBE": 0.85}, {"member": "Mo₅Si₃(110)", "rev-vdW-DF2": 1.76, "r²SCAN+rVV10": 1.82, "optB88-vdW": 1.79, "RPBE": 1.81}, {"member": "hexagonal MoSi₂(10-11)", "rev-vdW-DF2": 1.53, "r²SCAN+rVV10": 1.85, "optB88-vdW": 1.55, "RPBE": 1.58}, {"member": "tetragonal MoSi₂(110)", "rev-vdW-DF2": 1.0, "r²SCAN+rVV10": 1.01, "optB88-vdW": 1.05, "RPBE": 1.08}, {"member": "tetragonal MoSi₂(112)", "rev-vdW-DF2": 1.6, "r²SCAN+rVV10": 1.67, "optB88-vdW": 1.68, "RPBE": 1.61}, {"member": "β-Mo₂N(001)", "rev-vdW-DF2": 1.37, "r²SCAN+rVV10": 1.49, "optB88-vdW": 1.33, "RPBE": 1.46}]}, {"quantity": "the barrier, as the rise from the reactants to the highest of them, the top and the products, in eV"}]}